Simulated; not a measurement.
{"formula": "Ba3Gd4O9", "space_group": "R3", "property": "piezoelectric response", "method": {"name": "r²SCAN, from the Berry phases and stresses of strained cells, the Born charges and the vibrations at Γ, at 0 K, with those charges from Berry phases, and with the electronic permittivity in HSE06, in its magnetic order", "program": "dft", "known_error": "In our tests of r²SCAN on three crystals like wurtzite, d₃₃ was 2 to 20% from the measured one, and a soft crystal's coefficients, or those whose electrons' and atoms' parts largely cancel, can be much further off; none of those tests was on a magnet."}, "notes": ["Perturbation theory here doesn't take r²SCAN with spin, so the electronic permittivity, on which k² and g rest in part, is HSE06's. In our tests HSE06's electronic permittivity was 5% below the measured one in MnO, and 7 to 25% below PBEsol+U's in four oxides.", "The coefficients are the independent ones of one domain, in Voigt's notation, with x along a and y in the plane of a and b. e is for a held strain, and d for a free crystal.", "The remaining notes are on the crystal's structure and ground state.", "The gap in r²SCAN is typically 20 to 30% too narrow, by our tests.", "r²SCAN can choose the wrong magnetic order, or give one to a crystal that really has none."], "caution": "Some of these results are doubtful; see the notes after them.", "structure": {"cell": {"a": 6.165, "c": 25.827}, "sites": [["Ba", "3a", 0, 0, 0], ["Ba", "3a", 0, 0, 0.1676], ["Ba", "3a", 0, 0, 0.5784], ["Gd", "3a", 0, 0, 0.3024], ["Gd", "3a", 0, 0, 0.4282], ["Gd", "3a", 0, 0, 0.7397], ["Gd", "3a", 0, 0, 0.8661], ["O", "9b", 0.0151, 0.4304, 0.0289], ["O", "9b", 0.0939, 0.759, 0.9174], ["O", "9b", 0.1023, 0.3449, 0.4747]], "relaxed_in": "r²SCAN", "starting_structure": "a calculated one from the Open Quantum Materials Database"}, "values": {"largest_longitudinal_e_C_per_m2": null, "largest_longitudinal_d_pC_per_N": null, "largest_shear_d_pC_per_N": null, "size_of_hydrostatic_d_pC_per_N": null, "largest_longitudinal_g_mV_m_per_N": null, "largest_thickness_coupling_k2_percent": null, "largest_shear_thickness_coupling_k2_percent": null, "largest_clamped_film_e31f_C_per_m2": null, "largest_harvesting_figure_GPa": null, "e_C_per_m2": null, "d_pC_per_N": null}, "ground_state": {"method": "r²SCAN", "program": "dft", "energy_above_hull_meV_per_atom": 33, "magnetic_order": "ferrimagnetic", "kind_of_order_is_decided_in_this_method": false}, "notes_on_the_results": {"notes": ["The numbers that follow are only as calculated, and are too unsure to count as results. A small error in the forces would change the coefficients e by more than a quarter, mostly through the vibration at 21 cm⁻¹. That vibration's kinetic energy is 84% Ba.", "Piezoelectric stress coefficients, with x along a and y in the plane of a and b: e₁₁ = 0.00, e₁₄ = −0.18, e₁₅ = −0.04, e₂₂ = 0.02, e₃₁ = 0.12 and e₃₃ = −2.97 C/m². Strain coefficients, for a free crystal, as calculated but too unsure to count: d₁₁ = −0.1, d₁₄ = −5.2, d₁₅ = −1.2, d₂₂ = 0.2, d₃₁ = 4.8 and d₃₃ = −19.4 pC/N.", "Elastic constants, with the atoms free and no field: C₁₁ = 178, C₁₂ = 86.8, C₁₃ = 58.9, C₃₃ = 182, C₄₄ = 34.2, C₁₄ = −1.9 and C₁₅ = −0.3 GPa.", "The longitudinal e is largest in size along c, at −2.97 C/m². Of that, 0.00 comes from the electrons with the atoms held, and −2.97 from the atoms' shifts, to which the vibration at 21 cm⁻¹ (84% Ba, by kinetic energy) gives −2.86.", "The coupling k² of a plate's longitudinal thickness vibration is too unsure to count as a result, since a strain or a vibration is so soft that a small error in its stiffness would change it by more than a quarter. A shear thickness vibration's k² is too unsure to count as a result, since a small error in the forces would change it by more than a quarter.", "A clamped film's transverse coefficient e₃₁,f is too unsure to count as a result, since a small error in the forces would change it by more than a quarter.", "The strain coefficients d are too unsure to count one by one, since together they would change by more than a quarter with C₁₁, C₂₂, … C₆₆ each 1 GPa stiffer and the vibrations stiffer by their likely error. Most of that change comes from the vibrations, the lowest of which is at 21 cm⁻¹. So stiffened, the largest longitudinal d would be 12.6 pC/N and the largest shear coefficient would be 12.1 pC/N. A plate's largest voltage coefficient g is less sensitive, and is 22.7 mV m/N in size, with the field along c. The hydrostatic coefficient is too unsure to count as a result, since a small error in the forces would change it by more than a quarter. The least principal strain coefficient for a field along the polar axis is too unsure to count as a result, since a small error in the forces would change it by more than a quarter.", "Those oversensitive figures came out as follows: the longitudinal k² 5.7%, the shear k² 3.8%, e₃₁,f 1.08 C/m², e₃₁,f²/ε 2.0 GPa, the largest longitudinal d 19.4 pC/N, the largest shear coefficient 18.7 pC/N, the hydrostatic coefficient 9.9 pC/N and the least principal strain coefficient −4.8 pC/N.", "For comparison, the crystal was relaxed again and calculated wholly in PBEsol. Its volume there is 2.5% smaller. That gives a largest longitudinal e of 1.87 C/m² and d of 12.5 pC/N. That relaxation, and any run in PBEsol with phonons or Berry phases, count in this record's times, but not in its values.", "The remaining notes are on the crystal's structure and ground state.", "The magnetic order is undecided, since the lowest states are too close to rank with confidence. Its opposed Gd moments are equal, as in an antiferromagnet, and it counts as ferrimagnetic only because no symmetry relates their sites."]}, "run_times": {"this_property": ["r²SCAN finite-difference Γ-point phonons with their ground state (16 atoms, 32 k-points, spin-polarised): 19 min on 16 vCPUs (AMD EPYC).", "r²SCAN single point with Berry-phase polarisation, 2 runs (16 atoms, 4×4×4 k-mesh, spin-polarised): 1.7 to 1.8 min each on 4 vCPUs (AMD EPYC).", "r²SCAN single point with Berry-phase polarisation, 36 runs (16 atoms, 4×4×4 k-mesh, spin-polarised): 55 s to 2.0 min each on 16 vCPUs, summing to 43 min.", "HSE06 single point (16 atoms, 16 k-points, spin-polarised): 63 s on 16 vCPUs (AMD EPYC).", "HSE06 DFPT permittivity and Born charges with their ground state (16 atoms, 16 k-points, spin-polarised): 7.8 min on 32 vCPUs (AMD EPYC).", "PBEsol single point (16 atoms, 32 k-points, spin-polarised): 15 s on 4 vCPUs (AMD EPYC).", "PBEsol single point (16 atoms, 196 k-points, spin-polarised): 18 s on 16 vCPUs (AMD EPYC).", "PBEsol relaxation (16 atoms, 32 k-points, spin-polarised, 7 steps): 15 s on 16 vCPUs (AMD EPYC).", "PBEsol single point with band energies, 3 runs (16 atoms, 196 k-points, spin-polarised): from 23 s (bands at 15 k-points) to 25 s (bands at 25 k-points) on 16 vCPUs (AMD EPYC), summing to 72 s.", "PBEsol DFPT Γ-point phonons, permittivity and Born charges with their ground state (16 atoms, 81 k-points, 200-point k-mesh for the field's response in a reduced basis, spin-polarised): 13 min on 16 vCPUs (AMD EPYC).", "PBEsol single point with Berry-phase polarisation (16 atoms, 4×4×4 k-mesh, spin-polarised): 62 s on 4 vCPUs (AMD EPYC).", "PBEsol single point with Berry-phase polarisation, 4 runs (16 atoms, 4×4×4 k-mesh, spin-polarised): 53 to 66 s each on 16 vCPUs (AMD EPYC), summing to 3.9 min.", "Together these used 26 vCPU-hours."]}}